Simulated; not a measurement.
{"formula": "RbFeSeS", "space_group": "C2/m", "property": "magnetic ordering temperature, exchange couplings and magnons", "method": {"name": "r²SCAN linear response, with a classical Monte Carlo", "program": "The DFT code and UppASD 6.0.2", "known_error": "On insulators it came within a fifth of the measured ordering temperature for 10 of 16 in our first test, but within a quarter for only 3 of 11 in a second, where it gave 0.5 to 5 times the measured one."}, "notes": ["The spins are turned slightly, with all the electrons free to relax, and the energy is mapped on E = −Σ J e·e over pairs of unit vectors, so a positive J favours parallel spins.", "The response is on a k-mesh of 54 points, with 172 empty bands and a smearing of 0.05 eV.", "The Curie–Weiss temperature is much rougher than an ordering temperature, and can have the wrong sign where couplings compete.", "A coupling's neighbours are the number of such pairs that an atom of its first site has, on average.", "With the same couplings, quantum spins S would have mean-field and Curie–Weiss temperatures (S + 1)/S times as large as these classical ones.", "For Cr, Mn, Fe and Ni, r²SCAN's couplings are about 1.1 to 1.7 times too strong (judging by Alaei et al., arXiv:2504.15764). Classical spins order too low, which partly hides that in the temperature.", "The remaining notes are on the crystal's structure and ground state.", "Without a U, the gap in r²SCAN+rVV10 of a compound with moments on an open d shell can be several times too narrow.", "r²SCAN+rVV10 can choose the wrong magnetic order, or give one to a crystal that really has none."], "caution": "Some of these results are doubtful; see the notes after them.", "values": {"neel_temperature_K": null, "mean_field_temperature_K": 1940, "curie_weiss_temperature_K": -2230, "model_keeps_the_order": true, "magnon_bandwidth_meV": 232, "fastest_magnon_speed_km_per_s": 96, "mean_spins_with_what_they_induce_μB": {"Fe": 4.07}, "chief_couplings": [{"pair": "Fe–Fe", "distance_Å": 2.69, "neighbours": 1, "spins": "opposed", "J_meV": -262.3}, {"pair": "Fe–Fe", "distance_Å": 2.82, "neighbours": 1, "spins": "opposed", "J_meV": -263.1}, {"pair": "Fe–Fe", "distance_Å": 5.51, "neighbours": 2, "spins": "parallel", "J_meV": -16.6}, {"pair": "Fe–Fe", "distance_Å": 6.54, "neighbours": 2, "spins": "parallel", "J_meV": -2.0}, {"pair": "Fe–Fe", "distance_Å": 6.76, "neighbours": 2, "spins": "opposed", "J_meV": -3.5}]}, "structure": {"cell": {"a": 13.086, "b": 5.508, "c": 7.052, "beta": 120.5}, "sites": [["Rb", "4i", 0.1793, 0, 0.6625], ["Fe", "4g", 0, 0.2444, 0], ["Se", "4i", 0.4831, 0, 0.7189], ["S", "4i", 0.157, 0, 0.127]], "relaxed_in": "r²SCAN+rVV10", "starting_structure": "a calculated one from the Open Quantum Materials Database"}, "ground_state": {"method": "r²SCAN+rVV10", "program": "dft", "energy_above_hull_meV_per_atom": 2, "magnetic_order": "antiferromagnetic"}, "notes_on_the_results": {"notes": ["In this calculation it is an insulator.", "All of one atom's couplings add up to: Fe +501 meV. In such a sum each counts as positive where it favours this order. The model fades them out between 7 and 14 Å, and each sum is of the faded ones, though the chief couplings are given whole. In the model, parallel spins lie 538 meV per spin above this order, with the structure held.", "This order isn't quite stable in the model, but cooling it in UppASD finds nothing that is lower by a thousandth of its energy.", "In a classical Monte Carlo (UppASD) it orders at 239 K, against 1940 K in mean field. Its couplings of over a twentieth of the strongest join the spins only into chains. The Monte Carlo's figure then rests on what little holds the order together, and on the shape of the sample that was simulated, so it isn't given as a value. Whether and where the real crystal orders would also depend on quantum fluctuations and on the anisotropy, which is left out.", "The magnons are from linear spin-wave theory without anisotropy. The long waves' speed in the slowest direction couldn't be settled.", "The remaining notes are on the crystal's structure and ground state.", "The crystal's relaxation began in space group Immm with 8 atoms in the primitive cell, and didn't keep that symmetry."]}, "run_times": {"this_property": ["r²SCAN single point (16 atoms, 40 k-points, spin-polarised, light settings): 8 s on 16 vCPUs (Intel Xeon).", "r²SCAN single point with exchange couplings (16 atoms, 54 k-points, spin-polarised): 2.7 min on 16 vCPUs (AMD EPYC).", "UppASD, classical Heisenberg Monte Carlo temperature scan with the model's ground state and spin waves (4 spins and 216 couplings per cell, supercells of some thousands of spins): 20 s on 16 vCPUs (Intel Xeon).", "Together these used 50 vCPU-minutes."]}}